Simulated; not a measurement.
{"formula": "Eu3SbO7", "space_group": "Cmcm", "property": "Mössbauer parameters", "of": {"nucleus": "121Sb"}, "method": {"name": "r²SCAN", "program": "dft", "known_error": "In our tests its isomer shifts missed 16 measured ones by 0.5 mm/s on average, and its quadrupole couplings missed 83 measured ones of various elements, three of them Sb's, by 10% in the median."}, "notes": ["The parameters are for atoms at rest. Velocities are for the γ ray of 37.13 keV. The coupling is eQVzz, for the ground level's tabulated quadrupole moment Q of −543 mb (Stone, IAEA, INDC(NDS)-0833, 2021).", "The hyperfine field rests on the calculated magnetic order, leaves out its orbital and dipolar parts, and isn't given as a value. At Sb in Pd₂MnSb it was 15% too large (Phys. Rev. C 13, OSTI 7362589).", "The isomer shift is against InSb, from the density at the nucleus by a straight line that is fitted to the measured shifts of 16 sites. In our tests that line put InSb itself at +0.47 mm/s, and not at zero. How well it ranks similar crystals hasn't been tested.", "Spin–orbit coupling is left out, which can move the gradients at and beside Eu and Sb. In our tests it moved some heavy elements' by next to nothing, and Bi's in Bi₂Se₃ by over half.", "The gradients are those of the magnetic state, whose order, uneven filling of the orbitals or slight distortion can give a site a gradient or an asymmetry that the structure's symmetry forbids.", "The remaining notes are on the crystal's structure and ground state.", "r²SCAN puts Eu's filled 4f levels too high, which narrows the gap of a compound of divalent Eu or closes it, and its volume can be 5% too small. It also binds trivalent Eu too weakly, by about 0.6 eV for each Eu atom beyond its usual error, in our test against measurement.", "Beside the open 4f shell of trivalent Ce, Eu or Yb, the gap in r²SCAN usually opens at the 4f levels, and was 4 to 8 times too narrow in our tests on five oxides.", "r²SCAN can choose the wrong magnetic order, or give one to a crystal that really has none."], "caution": "The crystal's structure or ground state is in some doubt; see the notes after the results.", "values": {"sites": {"Sb": {"isomer_shift_mm_per_s": 7.97, "quadrupole_coupling_mm_per_s": -5.76, "Vzz_1e21_V_per_m2": 13.1, "asymmetry": 0.36, "Vzz_axis": "along c", "contact_hyperfine_field_T": null}}}, "structure": {"cell": {"a": 7.468, "b": 10.716, "c": 7.624}, "sites": [["Eu", "4a", 0, 0, 0], ["Eu", "8g", 0.236, 0.2654, 0.25], ["Sb", "4b", 0, 0.5, 0], ["O", "4c", 0, 0.1362, 0.25], ["O", "4c", 0, 0.438, 0.25], ["O", "4c", 0, 0.8717, 0.25], ["O", "16h", 0.1947, 0.3768, 0.528]], "relaxed_in": "r²SCAN", "starting_structure": "a calculated one from the Materials Project"}, "ground_state": {"method": "r²SCAN", "program": "dft", "energy_above_hull_meV_per_atom": 0, "magnetic_order": "ferromagnetic"}, "notes_on_the_results": {"notes": ["At Sb the calculation gives a contact hyperfine field of +9.5 T, counted as positive along the crystal's net spin moment.", "By Löwdin's projections, Sb's valence shell holds 0.97 s and 1.75 p electrons, of which the p orbital along the axis of Vzz holds 0.57 electrons, and the two across it 0.59 each on average. These counts move charge from anions to cations, so they compare only between sites with like neighbours, and to about 0.03 electron. In our tests an imbalance of under 0.2 electron followed the gradient poorly. In a few test crystals an s electron was worth about −19 mm/s of shift, and a p electron +1.", "The remaining notes are on the crystal's structure and ground state.", "Its Eu has a moment of about 6 μB, which marks it as trivalent, or nearly so. The real trivalent ion has no moment in its ground state, since its orbital moment, which is left out here, cancels its spin. r²SCAN also puts its one empty majority-spin 4f level at or just above the Fermi level, which closes any real gap or makes it far too narrow."]}, "run_times": {"this_property": ["r²SCAN single point with electric field gradients (22 atoms, 192 k-points, spin-polarised): 92 s on 16 vCPUs (AMD EPYC).", "r²SCAN single point (22 atoms, 192 k-points, spin-polarised): 1.7 min on 16 vCPUs (AMD EPYC).", "Together these used 51 vCPU-minutes."]}}